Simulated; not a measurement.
{"material": "Pnma NiGe(001) on Pa-3 PdSb₂(100)", "family": "joints between two conductors", "design": {"substrate": "PdSb2", "film": "NiGe", "fit": 1}, "method": "One abrupt interface between two stoichiometric slabs in vacuum, at 0 K, with the film strained to the substrate. Indices are on the axes of each space group's standard setting. Each crystal was relaxed beforehand in r²SCAN+rVV10 in VASP. The learned potential PET-MAD ranked its faces and endings, and with D3 chose the arrangement, and but for magnetic metals and some other magnets set the film's thinning and inner displacements and each slab's far face, which DFT holds as they are. r²SCAN+rVV10 in our DFT code (PAW, 480 eV, dipole correction) relaxed up to 6 Å on each side of the interface, and the same atoms of each slab alone, for up to three pairs of endings. The values are those of the pair with the highest work of separation less the cost of its two cuts, which is the potential's less what the bare slabs gain in DFT.", "check_against_measurements": {"summary": "The works were compared with published values for 30 pairs. The 6 pairs of solid elements, whose values rest on estimated surface energies, were 0.27 J/m² off (root mean square), but the 24 of a metal on a carbide, nitride or boride, mostly measured as liquid drops and then raised by 28% (the median by which the solid metals' calculated surface energies exceed their liquids' measured surface tensions), were 1.3 J/m² too high on average, and their differences hardly beat predicting none (1.15 against 1.26 J/m²). The work functions of 41 faces, nearly all of elements, were 0.31 eV off, and 0.11 eV too low on average. Works between other compounds, and the distance, are unchecked. About a fifth of the library was added after this comparison: most of its magnets, ordered alloys and semimetals, every crystal of over 24 atoms, and those with Pr, Nd or a noble gas.", "properties": {"work of separation": {"bar": "missed, with an error in a change of 1.18 J/m², against a bar of 0.45 and 1.44 for predicting no change", "least_change_taken_as_resolved": "1.45 J/m²"}, "contact potential": {"bar": "missed, with an error in a change of 0.41 eV, against a bar of 0.30 and 0.82 for predicting no change", "least_change_taken_as_resolved": "0.45 eV"}}}, "warnings": ["Nothing tests how far the two crystals would react in time, or whether this interface could be grown. Other faces, endings or oxygen contents can give very different values."], "substrate": {"formula": "PdSb2", "space_group": "Pa-3", "lattice_lengths_A": [6.495, 6.495, 6.495], "face": "(100)", "cells_in_the_ending": 1, "outer_planes_before_relaxing": "Sb₂, Pd₂ at 0.8 Å, Sb₂ at 1.6 Å", "on_the_relaxed_bare_face": "each element's outermost atom lies at a depth of 0.0 Å for Sb and 0.9 Å for Pd", "bare_work_function_eV": 4.64}, "film": {"formula": "NiGe", "space_group": "Pnma", "lattice_lengths_A": [5.315, 3.426, 5.777], "face": "(001)", "cells_in_the_ending": 1, "outer_planes_before_relaxing": "Ge, Ni at 0.6 Å, Ni at 1.3 Å, Ge at 1.9 Å", "on_the_relaxed_bare_face": "each element's outermost atom lies at a depth of 0.0 Å for Ge and 0.7 Å for Ni", "note": "The lattice lengths are the unstrained crystal's, and the bare levels the strained film's.", "bare_work_function_eV": 4.6}, "fit": "7 cells of NiGe(001) on 3 of PdSb₂(100), with [1-10] along [010], in 126.5 Å² and 184 atoms; the film is strained by +2.8% and −3.5% in the plane and +0.5% along its normal", "values": {"work_of_separation_J_per_m2": 1.55, "shortest_distance_across_A": 2.5, "contact_potential_eV": -0.04}, "standard_errors": {}, "definitions": {"work_of_separation_J_per_m2": "The energy to part the interface into two relaxed slabs, with the film still strained.", "shortest_distance_across_A": "The shortest distance between an atom of the substrate and one of the film.", "contact_potential_eV": "The film's work function less the substrate's, on the bare faces that join."}, "search": ["the learned potential PET-MAD, with D3's dispersion, relaxed 32 placings, and has a work of separation of 1.68 J/m² for this one", "PdSb₂ ends, before relaxing and in one cell of its face, in Sb₂, Pd₂ at 0.8 Å, Sb₂ at 1.6 Å", "NiGe ends, before relaxing and in one cell of its face, in Ge, Ni at 0.6 Å, Ni at 1.3 Å, Ge at 1.9 Å"], "other_endings": [], "bonding": "shortest distance across 2.50 Å (Ge–Pd, the film's atom first); contacts within 1.17 times their covalent radii and 0.7 Å of both atoms' shortest: Ge–Pd 3.2 per nm² at 2.50–2.56 Å, Ni–Sb 5.5 per nm² at 2.51–2.88 Å, Ge–Sb 4.7 per nm² at 2.57–2.95 Å, Ni–Pd 0.8 per nm² at 3.01 Å", "structure": {"cell_A": [[6.495, 0.0, 0.0], [0.0, 19.484, 0.0], [0.0, 0.0, 38.4]], "symbols": "Sb Sb Pd Pd Sb Sb Sb Sb Pd Pd Sb Sb Sb Sb Pd Pd Sb Sb Sb Sb Pd Pd Sb Sb Sb Sb Pd Pd Sb Sb Sb Sb Pd Pd Sb Sb Sb Sb Pd Pd Sb Sb Sb Sb Pd Pd Sb Sb Sb Sb Pd Pd Sb Sb Sb Sb Pd Pd Sb Sb Sb Sb Pd Pd Sb Sb Sb Sb Pd Pd Sb Sb Ge Ni Ni Ge Ge Ni Ni Ge Ge Ni Ni Ge Ge Ni Ni Ge Ge Ni Ni Ge Ge Ni Ni Ge Ge Ni Ni Ge Ge Ni Ni Ge Ge Ni Ni Ge Ge Ni Ni Ge Ge Ni Ni Ge Ge Ni Ni Ge Ge Ni Ni Ge Ge Ni Ni Ge Ge Ni Ni Ge Ge Ni Ni Ge Ge Ni Ni Ge Ge Ni Ni Ge Ge Ni Ni Ge Ge Ni Ni Ge Ge Ni Ni Ge Ge Ni Ni Ge Ge Ni Ni Ge Ge Ni Ni Ge Ge Ni Ni Ge Ge Ni Ni Ge Ge Ni Ni Ge Ge Ni Ni Ge", "substrate_atoms": 72, "positions_from_the_learned_potential_A": [[4.18, 4.78, 7.52], [5.55, 1.54, 7.52], [6.45, 3.81, 8.49], [3.29, 0.56, 8.48], [2.4, 2.99, 8.89], [0.84, 6.24, 8.89], [4.14, 5.63, 10.59], [5.6, 2.38, 10.6], [0.02, 0.02, 11.44], [3.22, 3.26, 11.43], [2.43, 0.82, 12.23], [0.82, 4.07, 12.23], [4.11, 4.14, 13.82], [5.62, 0.91, 13.79], [0.03, 3.29, 14.65], [3.26, 19.47, 14.61], [2.46, 2.46, 15.37], [0.85, 5.72, 15.45], [4.14, 5.63, 17.11], [5.74, 2.5, 17.08], [6.45, 0.05, 17.57], [3.34, 3.22, 17.85], [2.3, 0.87, 18.27], [0.97, 4.02, 18.72], [4.18, 11.28, 7.52], [5.55, 8.03, 7.52], [6.45, 10.31, 8.49], [3.29, 7.06, 8.48], [2.4, 9.48, 8.89], [0.84, 12.73, 8.89], [4.14, 12.13, 10.59], [5.6, 8.88, 10.6], [0.02, 6.51, 11.44], [3.22, 9.76, 11.43], [2.43, 7.32, 12.23], [0.82, 10.56, 12.23], [4.07, 10.54, 13.89], [5.69, 7.38, 13.86], [0.01, 9.77, 14.78], [3.27, 6.54, 14.69], [2.45, 8.94, 15.57], [0.8, 12.16, 15.69], [3.99, 12.2, 17.24], [5.68, 8.91, 17.27], [0.02, 6.42, 17.89], [3.26, 9.78, 18.06], [2.47, 7.28, 18.69], [0.77, 10.63, 18.99], [4.18, 17.77, 7.52], [5.55, 14.53, 7.52], [6.45, 16.8, 8.49], [3.29, 13.55, 8.48], [2.4, 15.98, 8.89], [0.84, 19.23, 8.89], [4.14, 18.62, 10.59], [5.6, 15.37, 10.6], [0.02, 13.01, 11.44], [3.22, 16.25, 11.43], [2.43, 13.81, 12.23], [0.82, 17.06, 12.23], [4.06, 17.03, 13.85], [5.68, 13.71, 13.91], [6.46, 16.16, 14.62], [3.23, 12.94, 14.72], [2.39, 15.35, 15.42], [0.83, 18.63, 15.2], [4.09, 18.6, 17.03], [5.59, 15.33, 17.09], [6.42, 13.06, 18.18], [3.24, 16.24, 17.8], [2.43, 13.98, 18.98], [0.88, 17.2, 18.17], [6.24, 19.27, 30.88], [5.85, 1.97, 30.3], [1.61, 0.62, 29.68], [2.08, 17.88, 29.14], [0.17, 1.49, 28.09], [0.65, 18.74, 27.49], [2.95, 17.36, 26.82], [2.47, 0.11, 26.17], [6.28, 19.29, 25.2], [5.86, 2.07, 24.61], [1.67, 0.68, 23.92], [2.09, 17.87, 23.37], [0.39, 1.62, 22.19], [0.68, 18.84, 21.85], [2.83, 17.3, 21.15], [2.68, 0.11, 20.71], [1.6, 2.57, 30.88], [1.21, 4.75, 30.3], [3.47, 3.41, 29.68], [3.93, 1.18, 29.14], [2.03, 4.28, 28.09], [2.51, 2.04, 27.49], [4.81, 0.66, 26.82], [4.32, 2.89, 26.17], [1.66, 2.58, 25.25], [1.11, 4.78, 24.59], [3.45, 3.46, 23.92], [4.04, 1.21, 23.36], [1.94, 4.34, 22.26], [2.71, 2.19, 21.78], [4.93, 0.87, 21.17], [4.34, 2.94, 20.13], [3.45, 5.35, 30.88], [3.07, 7.54, 30.3], [5.33, 6.19, 29.68], [5.79, 3.96, 29.14], [3.88, 7.06, 28.09], [4.36, 4.82, 27.49], [0.17, 3.45, 26.82], [6.18, 5.68, 26.17], [3.44, 5.34, 25.26], [2.95, 7.58, 24.58], [5.22, 6.13, 23.96], [5.78, 3.95, 23.24], [3.75, 6.9, 22.37], [4.24, 4.71, 21.67], [0.04, 3.58, 20.99], [5.8, 5.86, 20.27], [0.67, 10.92, 30.88], [0.28, 13.1, 30.3], [2.54, 11.76, 29.68], [3.0, 9.53, 29.14], [1.1, 12.63, 28.09], [1.58, 10.39, 27.49], [3.88, 9.01, 26.82], [3.39, 11.24, 26.17], [0.7, 10.91, 25.22], [0.15, 13.09, 24.55], [2.56, 11.78, 23.88], [2.99, 9.53, 23.26], [1.08, 12.69, 22.31], [1.81, 10.63, 21.58], [3.66, 8.77, 21.04], [3.8, 10.96, 20.21], [5.31, 8.13, 30.88], [4.92, 10.32, 30.3], [0.69, 8.97, 29.68], [1.15, 6.74, 29.14], [5.74, 9.84, 28.09], [6.22, 7.61, 27.49], [2.02, 6.23, 26.82], [1.54, 8.46, 26.17], [5.3, 8.16, 25.19], [4.87, 10.42, 24.52], [0.62, 9.02, 23.85], [1.06, 6.73, 23.34], [5.6, 9.86, 22.16], [5.98, 7.55, 21.86], [1.93, 6.35, 21.04], [1.2, 8.57, 20.86], [2.52, 13.7, 30.88], [2.14, 15.89, 30.3], [4.4, 14.54, 29.68], [4.86, 12.31, 29.14], [2.95, 15.41, 28.09], [3.44, 13.17, 27.49], [5.74, 11.8, 26.82], [5.25, 14.03, 26.17], [2.52, 13.67, 25.24], [2.06, 15.9, 24.58], [4.36, 14.49, 23.92], [4.85, 12.32, 23.08], [2.95, 15.29, 22.28], [3.33, 13.0, 21.35], [5.91, 11.87, 20.86], [5.24, 14.07, 20.21], [4.38, 16.48, 30.88], [4.0, 18.67, 30.3], [6.25, 17.32, 29.68], [0.22, 15.09, 29.14], [4.81, 18.2, 28.09], [5.29, 15.96, 27.49], [1.1, 14.58, 26.82], [0.61, 16.81, 26.17], [4.39, 16.47, 25.22], [3.94, 18.71, 24.58], [6.2, 17.33, 23.91], [0.18, 15.08, 23.31], [4.84, 18.2, 22.15], [5.19, 15.88, 21.7], [1.03, 14.64, 21.08], [0.51, 16.89, 20.67]], "relaxed_positions_A": [[4.18, 4.78, 7.52], [5.55, 1.54, 7.52], [6.45, 3.81, 8.49], [3.29, 0.56, 8.48], [2.4, 2.99, 8.89], [0.84, 6.24, 8.89], [4.14, 5.63, 10.59], [5.6, 2.38, 10.6], [0.02, 0.02, 11.44], [3.22, 3.26, 11.43], [2.43, 0.82, 12.23], [0.82, 4.07, 12.23], [4.09, 4.09, 13.82], [5.65, 0.83, 13.83], [0.01, 3.25, 14.63], [3.26, 19.43, 14.6], [2.45, 2.41, 15.36], [0.87, 5.65, 15.46], [4.15, 5.64, 17.09], [5.73, 2.49, 17.06], [6.41, 0.04, 17.59], [3.33, 3.23, 17.83], [2.24, 0.89, 18.28], [0.96, 4.03, 18.72], [4.18, 11.28, 7.52], [5.55, 8.03, 7.52], [6.45, 10.31, 8.49], [3.29, 7.06, 8.48], [2.4, 9.48, 8.89], [0.84, 12.73, 8.89], [4.14, 12.13, 10.59], [5.6, 8.88, 10.6], [0.02, 6.51, 11.44], [3.22, 9.76, 11.43], [2.43, 7.32, 12.23], [0.82, 10.56, 12.23], [4.08, 10.51, 13.9], [5.73, 7.32, 13.88], [0.02, 9.73, 14.76], [3.29, 6.49, 14.67], [2.46, 8.9, 15.55], [0.76, 12.13, 15.67], [3.99, 12.19, 17.23], [5.69, 8.92, 17.26], [0.04, 6.41, 17.9], [3.26, 9.76, 18.04], [2.5, 7.29, 18.7], [0.79, 10.65, 18.96], [4.18, 17.77, 7.52], [5.55, 14.53, 7.52], [6.45, 16.8, 8.49], [3.29, 13.55, 8.48], [2.4, 15.98, 8.89], [0.84, 19.23, 8.89], [4.14, 18.62, 10.59], [5.6, 15.37, 10.6], [0.02, 13.01, 11.44], [3.22, 16.25, 11.43], [2.43, 13.81, 12.23], [0.82, 17.06, 12.23], [4.04, 16.98, 13.85], [5.66, 13.68, 13.9], [6.44, 16.14, 14.6], [3.22, 12.91, 14.73], [2.36, 15.3, 15.41], [0.83, 18.56, 15.24], [4.04, 18.63, 17.04], [5.59, 15.35, 17.07], [6.4, 13.06, 18.17], [3.23, 16.25, 17.79], [2.43, 14.0, 18.98], [0.86, 17.2, 18.19], [6.23, 19.26, 30.89], [5.84, 1.96, 30.3], [1.61, 0.62, 29.68], [2.07, 17.87, 29.14], [0.16, 1.49, 28.1], [0.65, 18.73, 27.49], [2.95, 17.36, 26.82], [2.46, 0.1, 26.17], [6.29, 19.3, 25.19], [5.88, 2.09, 24.63], [1.71, 0.69, 23.93], [2.11, 17.86, 23.38], [0.46, 1.62, 22.19], [0.72, 18.82, 21.88], [2.9, 17.39, 21.19], [2.69, 0.16, 20.73], [1.59, 2.56, 30.89], [1.21, 4.75, 30.3], [3.46, 3.4, 29.68], [3.92, 1.17, 29.14], [2.02, 4.27, 28.1], [2.5, 2.03, 27.49], [4.8, 0.66, 26.82], [4.31, 2.89, 26.17], [1.67, 2.59, 25.26], [1.09, 4.78, 24.58], [3.44, 3.44, 23.93], [4.1, 1.2, 23.37], [1.9, 4.33, 22.24], [2.79, 2.22, 21.79], [5.0, 0.9, 21.18], [4.35, 2.95, 20.09], [3.45, 5.34, 30.89], [3.06, 7.53, 30.3], [5.32, 6.18, 29.68], [5.78, 3.95, 29.14], [3.87, 7.05, 28.1], [4.36, 4.82, 27.49], [0.16, 3.44, 26.82], [6.17, 5.67, 26.17], [3.44, 5.34, 25.25], [2.95, 7.59, 24.57], [5.24, 6.16, 23.96], [5.76, 3.95, 23.23], [3.76, 6.92, 22.34], [4.19, 4.68, 21.67], [-0.02, 3.55, 20.99], [5.77, 5.83, 20.27], [0.66, 10.91, 30.89], [0.28, 13.1, 30.3], [2.53, 11.75, 29.68], [3.0, 9.52, 29.14], [1.09, 12.62, 28.1], [1.57, 10.38, 27.49], [3.87, 9.01, 26.82], [3.39, 11.24, 26.17], [0.69, 10.91, 25.21], [0.15, 13.11, 24.58], [2.55, 11.77, 23.89], [2.96, 9.52, 23.23], [1.04, 12.66, 22.35], [1.8, 10.63, 21.59], [3.57, 8.75, 20.94], [3.76, 10.97, 20.22], [5.3, 8.13, 30.89], [4.92, 10.31, 30.3], [0.68, 8.97, 29.68], [1.14, 6.74, 29.14], [5.73, 9.84, 28.1], [6.21, 7.6, 27.49], [2.02, 6.22, 26.82], [1.53, 8.45, 26.17], [5.31, 8.15, 25.2], [4.82, 10.39, 24.49], [0.6, 9.03, 23.85], [1.06, 6.73, 23.33], [5.58, 9.83, 22.15], [5.98, 7.52, 21.86], [1.89, 6.37, 21.05], [1.14, 8.59, 20.78], [2.52, 13.69, 30.89], [2.13, 15.88, 30.3], [4.39, 14.53, 29.68], [4.85, 12.3, 29.14], [2.95, 15.41, 28.1], [3.43, 13.17, 27.49], [5.73, 11.79, 26.82], [5.24, 14.02, 26.17], [2.52, 13.67, 25.24], [2.03, 15.89, 24.58], [4.3, 14.49, 23.89], [4.85, 12.32, 23.1], [2.86, 15.3, 22.21], [3.3, 13.0, 21.42], [5.86, 11.85, 20.87], [5.14, 14.05, 20.17], [4.37, 16.48, 30.89], [3.99, 18.66, 30.3], [6.25, 17.32, 29.68], [0.21, 15.09, 29.14], [4.8, 18.19, 28.1], [5.29, 15.95, 27.49], [1.09, 14.57, 26.82], [0.6, 16.81, 26.17], [4.39, 16.46, 25.2], [3.95, 18.72, 24.59], [6.2, 17.33, 23.92], [0.16, 15.07, 23.28], [4.9, 18.22, 22.12], [5.16, 15.86, 21.7], [0.91, 14.51, 20.99], [0.55, 16.84, 20.72]], "largest_force_eV_per_A": 0.05}, "run_times": ["structure search with the learned potential PET-MAD and D3 (184 atoms): 535 s on 16 vCPUs (AMD EPYC).", "r²SCAN+rVV10 relaxation of a slab in our DFT code, 3 runs (72 to 184 atoms): 539 to 2,825 s each on 16 vCPUs (Intel Xeon).", "r²SCAN+rVV10 single point of a slab in our DFT code (184 atoms): 380 s on 60 vCPUs (Intel Xeon).", "r²SCAN+rVV10 single point of a slab in our DFT code, 2 runs (72 to 112 atoms): 160 to 215 s each on 16 vCPUs (Intel Xeon)."]}